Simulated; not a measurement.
{"formula": "KSr4(BO3)3", "space_group": "Ama2", "property": "Raman spectrum", "method": {"name": "harmonic modes at Γ, from force constants, Born charges and Raman tensors by perturbation theory in r²SCAN, with Placzek's formula for a powder's areas at 532 nm and 300 K, off resonance", "program": "The DFT code, with our own scripts for the modes, their symmetries and their areas", "known_error": "In our tests on 40 insulators, half of 110 measured Raman lines were met within 1.4%, and nine in ten within 7%; the line of largest area was the one that is measured strongest in 8 of 10 crystals (whose spectra we took from memory), and no efficiency was set against a measured one."}, "notes": ["Strongest means of largest area. Widths aren't calculated, and a narrow line may stand taller.", "Only a few kinds of bond are examined in naming a mode's motion, so it may also stretch others.", "Stability away from Γ wasn't calculated.", "The remaining notes are on the crystal's structure and ground state.", "The gap in r²SCAN is typically 20 to 30% too narrow, by our tests."], "structure": {"cell": {"a": 11.033, "b": 11.971, "c": 6.89}, "sites": [["K", "4b", 0.25, 0.0832, 0.0024], ["Sr", "4a", 0, 0, 0.4566], ["Sr", "4b", 0.25, 0.3544, 0.2362], ["Sr", "8c", 0.0298, 0.2851, 0.6031], ["B", "4a", 0, 0, 0.8867], ["B", "4b", 0.25, 0.1246, 0.43], ["B", "4b", 0.25, 0.3296, 0.8153], ["O", "4a", 0, 0, 0.0858], ["O", "4b", 0.25, 0.0454, 0.5723], ["O", "4b", 0.25, 0.3541, 0.6206], ["O", "8c", 0.0257, 0.4022, 0.2865], ["O", "8c", 0.1419, 0.1659, 0.3501], ["O", "8c", 0.1419, 0.3132, 0.916]], "relaxed_in": "r²SCAN", "starting_structure": "a measured one from the Crystallography Open Database"}, "values": {"lines_allowed_by_symmetry": 99, "strongest_line_cm-1": 917, "strongest_line_percent_of_area": 16, "strongest_line_efficiency_1e-9_per_cm_per_sr": 11, "total_efficiency_1e-9_per_cm_per_sr": 67, "lines": [{"frequency_cm-1": 68, "symmetry": "B1", "area_percent_of_strongest": "<1", "kinetic_energy_and_motion": "Sr 79%, O 19%"}, {"frequency_cm-1": 69, "symmetry": "B2", "area_percent_of_strongest": 5, "kinetic_energy_and_motion": "K 69%"}, {"frequency_cm-1": 78, "symmetry": "A1", "area_percent_of_strongest": 26, "kinetic_energy_and_motion": "K 70%, Sr 20%"}, {"frequency_cm-1": 81, "symmetry": "B2", "area_percent_of_strongest": 2, "kinetic_energy_and_motion": "Sr 79%"}, {"frequency_cm-1": 81, "symmetry": "B1", "area_percent_of_strongest": "<1", "kinetic_energy_and_motion": "Sr 81%, O 17%"}, {"frequency_cm-1": 89, "symmetry": "A2", "area_percent_of_strongest": "<1", "kinetic_energy_and_motion": "Sr 78%, O 18%"}, {"frequency_cm-1": 94, "symmetry": "A1", "area_percent_of_strongest": 6, "kinetic_energy_and_motion": "Sr 46%, K 42%"}, {"frequency_cm-1": 99, "symmetry": "B2", "area_percent_of_strongest": "<1", "kinetic_energy_and_motion": "Sr 50%, K 37%"}, {"frequency_cm-1": 108, "symmetry": "A2", "area_percent_of_strongest": 8, "kinetic_energy_and_motion": "Sr 50%, K 45%"}, {"frequency_cm-1": 110, "symmetry": "B1", "area_percent_of_strongest": "<1", "kinetic_energy_and_motion": "K 47%, Sr 29%, O 23%"}, {"frequency_cm-1": 120, "symmetry": "B2", "area_percent_of_strongest": 13, "kinetic_energy_and_motion": "Sr 80%"}, {"frequency_cm-1": 124, "symmetry": "A1", "area_percent_of_strongest": 9, "kinetic_energy_and_motion": "Sr 91%"}, {"frequency_cm-1": 128, "symmetry": "B1", "area_percent_of_strongest": 16, "kinetic_energy_and_motion": "K 37%, O 36%, Sr 25%"}, {"frequency_cm-1": 133, "symmetry": "A2", "area_percent_of_strongest": 2, "kinetic_energy_and_motion": "Sr 77%"}, {"frequency_cm-1": 135, "symmetry": "A1", "area_percent_of_strongest": 8, "kinetic_energy_and_motion": "O 40%, Sr 36%, K 19%"}, {"frequency_cm-1": 140, "symmetry": "A2", "area_percent_of_strongest": 2, "kinetic_energy_and_motion": "Sr 54%, O 41%"}, {"frequency_cm-1": 140, "symmetry": "A1", "area_percent_of_strongest": 39, "kinetic_energy_and_motion": "Sr 81%"}, {"frequency_cm-1": 141, "symmetry": "B2", "area_percent_of_strongest": 11, "kinetic_energy_and_motion": "O 65%, Sr 15%"}, {"frequency_cm-1": 144, "symmetry": "A2", "area_percent_of_strongest": 17, "kinetic_energy_and_motion": "Sr 62%, K 27%"}, {"frequency_cm-1": 148, "symmetry": "B2", "area_percent_of_strongest": 4, "kinetic_energy_and_motion": "O 53%, Sr 34%"}, {"frequency_cm-1": 149, "symmetry": "A1", "area_percent_of_strongest": 4, "kinetic_energy_and_motion": "Sr 61%, O 30%"}, {"frequency_cm-1": 152, "symmetry": "B2", "area_percent_of_strongest": 2, "kinetic_energy_and_motion": "Sr 53%, O 30%"}, {"frequency_cm-1": 152, "symmetry": "B1", "area_percent_of_strongest": 4, "kinetic_energy_and_motion": "Sr 57%, O 40%"}, {"frequency_cm-1": 156, "symmetry": "A2", "area_percent_of_strongest": 1, "kinetic_energy_and_motion": "Sr 70%, O 21%"}, {"frequency_cm-1": 160, "symmetry": "A1", "area_percent_of_strongest": 10, "kinetic_energy_and_motion": "Sr 56%, O 33%"}, {"frequency_cm-1": 160, "symmetry": "B2", "area_percent_of_strongest": 4, "kinetic_energy_and_motion": "Sr 63%, O 31%"}, {"frequency_cm-1": 161, "symmetry": "A2", "area_percent_of_strongest": 1, "kinetic_energy_and_motion": "O 67%, Sr 26%"}, {"frequency_cm-1": 162, "symmetry": "B1", "area_percent_of_strongest": 9, "kinetic_energy_and_motion": "O 77%, Sr 17%; turns BO₃ groups"}, {"frequency_cm-1": 174, "symmetry": "A1", "area_percent_of_strongest": 5, "kinetic_energy_and_motion": "Sr 41%, O 37%"}, {"frequency_cm-1": 176, "symmetry": "B2", "area_percent_of_strongest": "<1", "kinetic_energy_and_motion": "Sr 46%, K 31%, O 19%"}, {"frequency_cm-1": 179, "symmetry": "A1", "area_percent_of_strongest": 26, "kinetic_energy_and_motion": "O 41%, Sr 33%, K 19%"}, {"frequency_cm-1": 184, "symmetry": "B1", "area_percent_of_strongest": "<1", "kinetic_energy_and_motion": "Sr 64%, O 31%"}, {"frequency_cm-1": 191, "symmetry": "B1", "area_percent_of_strongest": "<1", "kinetic_energy_and_motion": "Sr 83%"}, {"frequency_cm-1": 196, "symmetry": "A2", "area_percent_of_strongest": 11, "kinetic_energy_and_motion": "O 66%, Sr 33%; turns BO₃ groups"}, {"frequency_cm-1": 197, "symmetry": "B2", "area_percent_of_strongest": 2, "kinetic_energy_and_motion": "O 65%, Sr 25%"}, {"frequency_cm-1": 198, "symmetry": "B1", "area_percent_of_strongest": "<1", "kinetic_energy_and_motion": "O 61%, Sr 35%"}, {"frequency_cm-1": 200, "symmetry": "B2", "area_percent_of_strongest": 6, "kinetic_energy_and_motion": "O 57%, Sr 37%"}, {"frequency_cm-1": 203, "symmetry": "A1", "area_percent_of_strongest": 11, "kinetic_energy_and_motion": "O 72%, Sr 19%"}, {"frequency_cm-1": 222, "symmetry": "B2", "area_percent_of_strongest": 4, "kinetic_energy_and_motion": "O 71%, Sr 16%; shifts BO₃ groups"}, {"frequency_cm-1": 224, "symmetry": "B2", "area_percent_of_strongest": 3, "kinetic_energy_and_motion": "Sr 69%, O 28%"}, {"frequency_cm-1": 224, "symmetry": "A1", "area_percent_of_strongest": 10, "kinetic_energy_and_motion": "O 85%"}, {"frequency_cm-1": 224, "symmetry": "B1", "area_percent_of_strongest": 2, "kinetic_energy_and_motion": "O 79%; shifts BO₃ groups"}, {"frequency_cm-1": 231, "symmetry": "A2", "area_percent_of_strongest": 7, "kinetic_energy_and_motion": "O 81%; turns BO₃ groups"}, {"frequency_cm-1": 234, "symmetry": "B2", "area_percent_of_strongest": "<1", "kinetic_energy_and_motion": "O 71%, Sr 19%; shifts BO₃ groups"}, {"frequency_cm-1": 238, "symmetry": "B1", "area_percent_of_strongest": "<1", "kinetic_energy_and_motion": "O 77%, Sr 17%"}, {"frequency_cm-1": 241, "symmetry": "B1", "area_percent_of_strongest": 3, "kinetic_energy_and_motion": "O 74%, Sr 17%; shifts BO₃ groups"}, {"frequency_cm-1": 242, "symmetry": "A1", "area_percent_of_strongest": 4, "kinetic_energy_and_motion": "O 74%; shifts BO₃ groups"}, {"frequency_cm-1": 245, "symmetry": "A2", "area_percent_of_strongest": 12, "kinetic_energy_and_motion": "O 81%"}, {"frequency_cm-1": 246, "symmetry": "A1", "area_percent_of_strongest": 2, "kinetic_energy_and_motion": "O 68%, Sr 21%; shifts BO₃ groups"}, {"frequency_cm-1": 258, "symmetry": "A2", "area_percent_of_strongest": 13, "kinetic_energy_and_motion": "O 80%"}, {"frequency_cm-1": 267, "symmetry": "B2", "area_percent_of_strongest": 2, "kinetic_energy_and_motion": "O 75%; shifts BO₃ groups"}, {"frequency_cm-1": 268, "symmetry": "B1", "area_percent_of_strongest": 1, "kinetic_energy_and_motion": "O 82%"}, {"frequency_cm-1": 272, "symmetry": "A1", "area_percent_of_strongest": 8, "kinetic_energy_and_motion": "O 84%"}, {"frequency_cm-1": 278, "symmetry": "A2", "area_percent_of_strongest": "<1", "kinetic_energy_and_motion": "O 96%; turns BO₃ groups"}, {"frequency_cm-1": 279, "symmetry": "B2", "area_percent_of_strongest": 1, "kinetic_energy_and_motion": "O 92%; turns BO₃ groups"}, {"frequency_cm-1": 283, "symmetry": "B1", "area_percent_of_strongest": "<1", "kinetic_energy_and_motion": "O 91%; turns BO₃ groups"}, {"frequency_cm-1": 288, "symmetry": "B2", "area_percent_of_strongest": 1, "kinetic_energy_and_motion": "O 68%, Sr 19%; shifts BO₃ groups"}, {"frequency_cm-1": 294, "symmetry": "A1", "area_percent_of_strongest": 20, "kinetic_energy_and_motion": "O 83%"}, {"frequency_cm-1": 299, "symmetry": "B2", "area_percent_of_strongest": 4, "kinetic_energy_and_motion": "O 88%"}, {"frequency_cm-1": 300, "symmetry": "B1", "area_percent_of_strongest": 9, "kinetic_energy_and_motion": "O 94%; turns BO₃ groups"}, {"frequency_cm-1": 301, "symmetry": "A2", "area_percent_of_strongest": "<1", "kinetic_energy_and_motion": "O 85%"}, {"frequency_cm-1": 319, "symmetry": "B1", "area_percent_of_strongest": "<1", "kinetic_energy_and_motion": "O 93%; turns BO₃ groups"}, {"frequency_cm-1": 339, "symmetry": "A2", "area_percent_of_strongest": 2, "kinetic_energy_and_motion": "O 84%"}, {"frequency_cm-1": 567, "symmetry": "B1", "area_percent_of_strongest": 3, "kinetic_energy_and_motion": "O 91%; bends BO₃ groups"}, {"frequency_cm-1": 570, "symmetry": "A2", "area_percent_of_strongest": "<1", "kinetic_energy_and_motion": "O 92%; bends BO₃ groups"}, {"frequency_cm-1": 590, "symmetry": "B2", "area_percent_of_strongest": "<1", "kinetic_energy_and_motion": "O 92%; bends BO₃ groups"}, {"frequency_cm-1": 590, "symmetry": "A1", "area_percent_of_strongest": "<1", "kinetic_energy_and_motion": "O 92%; bends BO₃ groups"}, {"frequency_cm-1": 596, "symmetry": "B1", "area_percent_of_strongest": 4, "kinetic_energy_and_motion": "O 93%; bends BO₃ groups"}, {"frequency_cm-1": 600, "symmetry": "A2", "area_percent_of_strongest": "<1", "kinetic_energy_and_motion": "O 94%; bends BO₃ groups"}, {"frequency_cm-1": 607, "symmetry": "A1", "area_percent_of_strongest": 9, "kinetic_energy_and_motion": "O 93%; bends BO₃ groups"}, {"frequency_cm-1": 609, "symmetry": "A2", "area_percent_of_strongest": "<1", "kinetic_energy_and_motion": "O 93%; bends BO₃ groups"}, {"frequency_cm-1": 611, "symmetry": "B2", "area_percent_of_strongest": 5, "kinetic_energy_and_motion": "O 92%; bends BO₃ groups"}, {"frequency_cm-1": 619, "symmetry": "B2", "area_percent_of_strongest": 2, "kinetic_energy_and_motion": "O 93%; bends BO₃ groups"}, {"frequency_cm-1": 620, "symmetry": "A1", "area_percent_of_strongest": 2, "kinetic_energy_and_motion": "O 92%; bends BO₃ groups"}, {"frequency_cm-1": 625, "symmetry": "B1", "area_percent_of_strongest": 2, "kinetic_energy_and_motion": "O 93%; bends BO₃ groups"}, {"frequency_cm-1": 740, "symmetry": "B2", "area_percent_of_strongest": 4, "kinetic_energy_and_motion": "B 81%, O 19%; bends BO₃ groups"}, {"frequency_cm-1": 740, "symmetry": "A1", "area_percent_of_strongest": 7, "kinetic_energy_and_motion": "B 81%, O 19%; bends BO₃ groups"}, {"frequency_cm-1": 761, "symmetry": "B2", "area_percent_of_strongest": "<1", "kinetic_energy_and_motion": "B 79%, O 21%; bends BO₃ groups"}, {"frequency_cm-1": 762, "symmetry": "A1", "area_percent_of_strongest": 3, "kinetic_energy_and_motion": "B 79%, O 21%; bends BO₃ groups"}, {"frequency_cm-1": 768, "symmetry": "B1", "area_percent_of_strongest": "<1", "kinetic_energy_and_motion": "B 82%, O 18%; bends BO₃ groups"}, {"frequency_cm-1": 774, "symmetry": "B2", "area_percent_of_strongest": "<1", "kinetic_energy_and_motion": "B 81%, O 19%; bends BO₃ groups"}, {"frequency_cm-1": 894, "symmetry": "A1", "area_percent_of_strongest": 5, "kinetic_energy_and_motion": "O 99%; stretches B–O symmetrically"}, {"frequency_cm-1": 896, "symmetry": "B2", "area_percent_of_strongest": "<1", "kinetic_energy_and_motion": "O 99%; stretches B–O symmetrically"}, {"frequency_cm-1": 905, "symmetry": "A1", "area_percent_of_strongest": 55, "kinetic_energy_and_motion": "O 100%; stretches B–O symmetrically"}, {"frequency_cm-1": 908, "symmetry": "B2", "area_percent_of_strongest": "<1", "kinetic_energy_and_motion": "O 100%; stretches B–O symmetrically"}, {"frequency_cm-1": 916, "symmetry": "A2", "area_percent_of_strongest": "<1", "kinetic_energy_and_motion": "O 100%; stretches B–O symmetrically"}, {"frequency_cm-1": 917, "symmetry": "A1", "area_percent_of_strongest": 100, "kinetic_energy_and_motion": "O 100%; stretches B–O symmetrically"}, {"frequency_cm-1": 1144, "symmetry": "B1", "area_percent_of_strongest": "<1", "kinetic_energy_and_motion": "B 76%, O 24%; stretches B–O antisymmetrically"}, {"frequency_cm-1": 1153, "symmetry": "A2", "area_percent_of_strongest": "<1", "kinetic_energy_and_motion": "B 76%, O 24%; stretches B–O antisymmetrically"}, {"frequency_cm-1": 1193, "symmetry": "B1", "area_percent_of_strongest": "<1", "kinetic_energy_and_motion": "B 76%, O 24%; stretches B–O antisymmetrically"}, {"frequency_cm-1": 1218, "symmetry": "B1", "area_percent_of_strongest": "<1", "kinetic_energy_and_motion": "B 75%, O 25%; stretches B–O antisymmetrically"}, {"frequency_cm-1": 1226, "symmetry": "B2", "area_percent_of_strongest": "<1", "kinetic_energy_and_motion": "B 74%, O 25%; stretches B–O antisymmetrically"}, {"frequency_cm-1": 1246, "symmetry": "A1", "area_percent_of_strongest": 1, "kinetic_energy_and_motion": "B 74%, O 25%; stretches B–O antisymmetrically"}, {"frequency_cm-1": 1254, "symmetry": "B2", "area_percent_of_strongest": 2, "kinetic_energy_and_motion": "B 74%, O 26%; stretches B–O antisymmetrically"}, {"frequency_cm-1": 1257, "symmetry": "A2", "area_percent_of_strongest": "<1", "kinetic_energy_and_motion": "B 73%, O 27%; stretches B–O antisymmetrically"}, {"frequency_cm-1": 1259, "symmetry": "A1", "area_percent_of_strongest": 26, "kinetic_energy_and_motion": "B 74%, O 26%; stretches B–O antisymmetrically"}, {"frequency_cm-1": 1262, "symmetry": "A2", "area_percent_of_strongest": "<1", "kinetic_energy_and_motion": "B 73%, O 27%; stretches B–O antisymmetrically"}, {"frequency_cm-1": 1276, "symmetry": "B2", "area_percent_of_strongest": 2, "kinetic_energy_and_motion": "B 74%, O 26%; stretches B–O antisymmetrically"}, {"frequency_cm-1": 1286, "symmetry": "A1", "area_percent_of_strongest": 3, "kinetic_energy_and_motion": "B 74%, O 26%; stretches B–O antisymmetrically"}], "optical_modes_by_where_symmetry_allows_them": {"Raman": "21A2", "Raman and infrared": "26A1 + 23B1 + 29B2"}, "mean_electronic_permittivity": 2.93}, "ground_state": {"method": "r²SCAN", "program": "dft", "energy_above_hull_meV_per_atom": 0, "magnetic_order": "none"}, "notes_on_the_results": {"notes": ["In the vibration at 917 cm⁻¹, with the largest move of an atom taken as 0.1 Å, the first-order changes of length include +0.02 to +0.11 Å for B–O (1.36 to 1.40 Å long, and changing most at 1.39), −0.10 to 0.00 Å for Sr–O (2.51 to 2.92 Å long, and changing most at 2.55) and −0.01 to +0.05 Å for K–O (2.85 to 3.39 Å long, and changing most at 3.39).", "For the three strongest lines, the sites with at least 15% of the kinetic energy are: O4 (64%) and O1 (30%) in the A1 line at 917 cm⁻¹; O6 (55%) and O3 (24%) in the A1 line at 905 cm⁻¹; Sr3 (71%) in the A1 line at 140 cm⁻¹. An element's sites are numbered in the structure's order.", "Polar modes are given at their transverse frequencies, with only the Raman area that is scattered within about 15 cm⁻¹ of those. Their longitudinal and oblique waves scatter at other frequencies, up to 1341 cm⁻¹, and are left out of the lines, the total and the shares."]}, "run_times": {"this_property": ["r²SCAN DFPT Γ-point phonons, permittivity and Born charges with their ground state (34 atoms, 24 k-points, further k-points of its own for the field's response): 2.6 min on 16 vCPUs (Intel Xeon).", "r²SCAN DFPT Raman tensors and χ⁽²⁾ with their ground state (34 atoms, 18 k-points, further k-points of its own for the field's response): 2.2 min on 16 vCPUs (Intel Xeon).", "Together these used 76 vCPU-minutes."]}}